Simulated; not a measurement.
{"formula": "CsRb2I2Br", "space_group": "I4/mmm", "property": "orbital make-up of the electronic states", "method": {"name": "r²SCAN+rVV10, with Löwdin's projections of the states", "program": "our DFT code", "known_error": "In our tests on 61 crystals, our DFT code and VASP agreed within 0.05 eV on a centre and 1 point on a share nine times in ten, but another choice of orbitals often changes a share by 10 to 60% of itself, and typically moves a centre by 0.1 eV, or by 0.3 for an early metal's d and 0.7 for a metal's p."}, "notes": ["Our DFT code projects the states on free atoms' orbitals, made orthogonal by Löwdin's method, and our own script averages over energy, so counts and shares are approximate.", "A shell's centre is the mean energy of the middle 80% of its filled states, over all its element's atoms, and its marks are the means around their 10% and 90% points. Its count includes its share of the bonds, so a formally empty shell has one too.", "Energies are from the valence-band top, and states are counted down to −17 eV. A shell may have gaps between its marks, so its centre is a mean and needn't be a level. Weight in a distant band can pull a mark far out, and the centre too.", "The shares of the highest filled and the lowest empty state are means over any states that are degenerate with them. Those within 0.3 eV can differ, since a flatter band nearby can outweigh that state.", "The empty d shell of Cs isn't projected on, so the other atoms' shares take in part of that weight.", "These states are calculated without spin–orbit coupling, which would split Br 4p, Cs 5p, I 5p and Rb 4p.", "The remaining notes are on the crystal's structure and ground state.", "The gap of a halide in r²SCAN+rVV10 is typically 25 to 35% too narrow, by our tests.", "With spin–orbit coupling a gap in r²SCAN+rVV10 is usually too narrow, so it needn't be nearer the real one than the gap without."], "caution": "Some of these results are doubtful; see the notes after them.", "structure": {"cell": {"a": 5.139, "c": 21.857}, "sites": [["Cs", "2a", 0, 0, 0], ["Rb", "4e", 0, 0, 0.3389], ["I", "4e", 0, 0, 0.1717], ["Br", "2b", 0, 0, 0.5]], "relaxed_in": "r²SCAN+rVV10", "starting_structure": "a calculated one, made by putting other elements into a structure from the Materials Project or the Crystallography Open Database and relaxing it with the learned potential PET-OMat"}, "values": {"filled_shells": {"Cs 5p": {"electrons_per_atom": 6.0, "centre_eV": -6.79, "lower_mark_eV": -6.9, "upper_mark_eV": -6.7}, "Rb 4p": {"electrons_per_atom": 6.0, "centre_eV": -9.36, "lower_mark_eV": -9.5, "upper_mark_eV": -9.2}, "I 5p": {"electrons_per_atom": 5.8, "centre_eV": -0.41, "lower_mark_eV": -0.8, "upper_mark_eV": -0.2}, "Br 4p": {"electrons_per_atom": 5.8, "centre_eV": -0.83, "lower_mark_eV": -1.1, "upper_mark_eV": -0.6}}, "shares_within_0.3_eV_of_the_valence_band_top_percent": {"I 5p": 97, "Br 4p": 1, "the rest": 2}, "shares_within_0.3_eV_of_the_conduction_band_bottom_percent": {"I 5p": 2, "Br 4p": 1, "the rest": 98}, "shares_of_the_highest_filled_state_percent": {"I 5p": 99, "the rest": 1}, "shares_of_the_lowest_empty_state_percent": {"the rest": 100}}, "ground_state": {"method": "r²SCAN+rVV10", "program": "our DFT code", "energy_above_hull_meV_per_atom": 24, "magnetic_order": "none"}, "notes_on_the_results": {"notes": ["The highest energy at which Cs 5p holds most of the states is −6.68 eV, and the next band begins 5.45 eV above that. The highest energy at which Rb 4p holds most of the states is −9.13 eV, and the next band begins 2.20 eV above that.", "The rest of the states lies in shells that aren't named, such as most elements' outer s, or in no orbital, as between the atoms. At the conduction-band bottom it is so large that the named shells are a poor description. Most metals' empty p shells aren't projected on, so their neighbours' counts and shares take in part of that weight."]}, "run_times": {"this_property": ["Our DFT code, r²SCAN+rVV10 single point with density of states (6 atoms, 5×5×5 k-mesh, 11×11×11 k-mesh for the density of states): 10 s on 16 vCPUs (AMD EPYC)."]}}